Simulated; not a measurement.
{"formula": "ZrV6Sn4", "space_group": "R-3m", "property": "a calculation that gave no result", "of": {"calculation": "small strains"}, "method": {"name": "small strains, for the crystal as relaxed in r²SCAN", "program": "The DFT code for the ground state"}, "notes": ["The remaining notes are on the crystal's structure and ground state.", "r²SCAN can give a metal moments that are too large, or that the real one lacks, and can choose the wrong order."], "caution": "The crystal's structure or ground state is in some doubt; see the notes after the results.", "structure": {"cell": {"a": 5.504, "c": 21.868}, "sites": [["Zr", "3a", 0, 0, 0], ["V", "18h", 0.1528, 0.8472, 0.4391], ["Sn", "6c", 0, 0, 0.13], ["Sn", "6c", 0, 0, 0.3295]], "relaxed_in": "r²SCAN", "starting_structure": "a calculated one from the Open Quantum Materials Database"}, "ground_state": {"method": "r²SCAN", "program": "dft", "energy_above_hull_meV_per_atom": 39, "magnetic_order": "ferrimagnetic", "kind_of_order_is_decided_in_this_method": false}, "notes_on_the_results": {"notes": ["A strained cell's electrons did not reach self-consistency.", "The remaining notes are on the crystal's structure and ground state.", "The magnetic order is undecided, since the lowest states are too close to rank with confidence.", "In its magnetic order, a distortion strains the crystal by up to 0.4% and shifts atoms by up to 0.03 Å, which is averaged out in the structure that is given."]}, "run_times": {"this_calculation": ["r²SCAN relaxation in a fixed cell for the elastic constants, 7 runs (11 atoms, 11×11×11 k-mesh, spin-polarised): from 1.9 min (5 steps) to 9.7 min (10 steps) on 16 vCPUs, summing to 30 min.", "r²SCAN relaxation in a fixed cell for the elastic constants, with its SCF unconverged, 4 runs (11 atoms, 11×11×11 k-mesh, spin-polarised, 1 step): 21 to 76 min each on 16 vCPUs, summing to 3.5 h.", "Together these used 64 vCPU-hours."]}}